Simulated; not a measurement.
{"formula": "CdIn4P4Se", "space_group": "R3m", "property": "point defect", "of": {"defect": "V on In's site", "site": ["In", "3a", 0, 0, 0.7967]}, "method": {"name": "r²SCAN+rVV10 supercell at one k-point, searched from several starting structures in PBEsol, corrected for its size, and set against HSE06's band edges", "program": "VASP 6.6.1, with our DFT code for the band edges and the permittivity, and pydefect 0.10.1 for the correction", "known_error": "Twenty-nine levels of Ti to Cu, nearly all in tetrahedral semiconductors, were 0.2 eV from measured ones on average, but both in gaps of over 3.5 eV were 0.8 too high; formation energies were 0.5 eV off for Schottky and Frenkel pairs, nearly all in halides, and a like calculation of neutral oxygen vacancies was 0.8 eV off."}, "notes": ["Charges from +2 to −2 were calculated, in a supercell of 70 atoms whose images lie 11.1 Å apart. There, at one mean-value k-point, away from Γ, VASP relaxed 29 defect structures with PBEsol, and then, with r²SCAN+rVV10, the best at each charge that the defect held. A relaxation stops, often at its first step in the second functional, once it is predicted to gain under 4 meV more in the first or 8 meV in the second, and that gain is counted. One that runs out of steps may have up to 50 meV left. The size correction (after Kumagai and Oba) uses a static permittivity of 12.1 to 12.2 by axis. Of three sites it is on the one that is lowest at a charge of +2, by 0.26 and 0.26 eV in PBEsol. Its other charges were started only there, and on another site its levels may differ. Of the four sites that In has, only three were calculated.", "Where V has a partly filled d or f shell, its levels are less sure, since r²SCAN misplaces such a shell."], "caution": "Some of these results are doubtful; see the notes after them.", "structure": {"cell": {"a": 4.178, "c": 51.618}, "sites": [["Cd", "3a", 0, 0, 0], ["In", "3a", 0, 0, 0.1957], ["In", "3a", 0, 0, 0.3977], ["In", "3a", 0, 0, 0.5945], ["In", "3a", 0, 0, 0.7967], ["P", "3a", 0, 0, 0.0484], ["P", "3a", 0, 0, 0.2455], ["P", "3a", 0, 0, 0.4475], ["P", "3a", 0, 0, 0.8464], ["Se", "3a", 0, 0, 0.645]], "relaxed_in": "r²SCAN+rVV10", "starting_structure": "a calculated one, made by putting other elements into a structure from the Materials Project or the Crystallography Open Database and relaxing it with the learned potential PET-OMat"}, "values": {"host_band_gap_eV": 1.25, "stable_charges": [1, 0], "transition_levels": [{"charges": "+1/0", "above_valence_band_eV": 0.08, "below_conduction_band_eV": 1.17}], "formation_energy_with_fermi_level_at_valence_band_top_eV": {"+2": 1.58, "+1": 1.44, "0": 1.53, "-1": 3.09}, "formation_energy_with_fermi_level_in_mid_gap_eV": 1.53, "growth_for_these_energies": {"favours_the_defect": "most", "chemical_potentials_from_elements_at_0_K_eV": {"V": -1.16, "In": 0.0}, "in_equilibrium_with": ["the phases into which the crystal would decompose, in its place", "solid InP from the Materials Project", "solid VP from the Materials Project"]}, "unpaired_electrons": {"+1": 1, "0": 2}}, "ground_state": {"method": "r²SCAN+rVV10", "program": "our DFT code", "energy_above_hull_meV_per_atom": 11, "magnetic_order": "none"}, "notes_on_the_results": {"notes": ["Aligned by the mean electrostatic potential, HSE06's valence-band top lies 0.22 eV below r²SCAN+rVV10's, and its conduction-band bottom 0.13 eV above r²SCAN+rVV10's, whose gap is 0.89 eV with the supercell's settings. Unless it is said below, a deep level stays put while those edges move, so its depth changes by that edge's shift.", "No negative state was found to be stable in the gap (though the crossing (0/−1) lies only 0.32 eV inside the conduction band).", "At a charge of +1, with one unpaired electron and 80% of the atoms' spin on one V, it has 4 P at 2.35 Å, where In had 4 P at 2.55 Å. At a charge of 0, with two unpaired electrons and 87% of the atoms' spin on one V, it has 4 P at 2.40 Å, where In had 4 P at 2.55 Å.", "These energies put the crystal 11 meV per atom above its competing phases of other formulas, which is within the functional's error, so it is taken as level with them, which narrows the chemical potentials' range or fixes them.", "With the Fermi level at the valence-band top, the formation energy is 5.46 eV at a charge of −2. By these runs that charge is never stable, and in a larger cell the defect may not keep it.", "At a charge of +2, where it isn't stable, the last carriers may be the band's own, which only so small a cell holds near the defect. The level (+1/0) lies inside r²SCAN's own valence band, and would leave the gap if it moved with that edge to HSE06's. The level (+1/0) lies so near the valence-band top that the charge +1 may not be stable. Only the nearest neighbours are listed, so longer bonds may be left out.", "The remaining notes are on the crystal's structure and ground state.", "At its size, the gap in r²SCAN+rVV10 is typically 20 to 40% too narrow, by our tests, and can be under half the real one."]}, "run_times": {"this_property": ["Our DFT code, r²SCAN single point, 2 runs (10 atoms): 10 s (49 k-points) and 15 s (196 k-points) on 4 vCPUs.", "Our DFT code, r²SCAN single point with band energies, 2 runs (10 atoms, 121 k-points): 14 s (bands at 3 k-points) and 24 s (bands at 72 k-points) on 4 vCPUs (AMD EPYC).", "Our DFT code, HSE06 single point with band energies (10 atoms, 100 k-points, bands at 1 k-point): 2.1 min on 16 vCPUs (AMD EPYC).", "Our DFT code, r²SCAN single point with band energies (10 atoms, 100 k-points, bands at 4 k-points): 13 s on 4 vCPUs (AMD EPYC).", "Our DFT code, r²SCAN DFPT Γ-point phonons, permittivity and Born charges with their ground state (10 atoms, 121 k-points, 484-point k-mesh for the density and further k-points of its own for the field's response): 2.1 min on 16 vCPUs (AMD EPYC).", "pydefect, finite-size charge corrections, 26 runs: 2 to 3 s each on 4 vCPUs (AMD EPYC), summing to 67 s.", "Its runs, timed or not, include those on the perfect crystal, and any on an element, but not those behind its hull of competing phases."]}}